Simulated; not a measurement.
{"material": "amorphous Ge₃₅As₁₅Sn₁₅Te₃₅", "nominal_atomic_percent": {"As": 15.0, "Ge": 35.0, "Sn": 15.0, "Te": 35.0}, "how_its_cells_were_made": "A learned potential (a NEP) cooled 6 melts of about 100 atoms (starting temperature 1200 K) at 0.7 K/ps, under 0.3 GPa, and another, PET-MAD, annealed them. VASP, in r²SCAN+rVV10 without spin, then relaxed each glass's atoms and volume at 0 K. The melts were cooled under a load, which was chosen to bring six trial glasses near their measured densities. So fast a quench leaves more disorder than a real glass has, and the composition may really crystallise or unmix.", "cell": "Number 6 of 6. One cell's values scatter about the glass's.", "atoms_in_the_cell": {"As": 16, "Ge": 36, "Sn": 15, "Te": 36}, "structure": {"method": "A learned potential's quench, last relaxed in r²SCAN+rVV10 by our DFT code.", "cubic_cell_side_angstrom": 14.383, "positions_angstrom": {"As": [[7.8, 7.63, 9.34], [8.55, 6.11, 12.58], [0.3, 6.06, 12.45], [8.75, 8.04, 5.14], [8.35, 4.13, 3.65], [8.13, 6.75, 0.61], [12.31, 5.67, 12.0], [0.36, 1.95, 9.13], [9.08, 10.73, 7.85], [0.07, 4.34, 8.8], [7.76, 2.2, 14.2], [13.12, 6.31, 1.11], [9.35, 12.1, 5.84], [11.22, 6.91, 2.52], [3.55, 7.58, 12.23], [4.14, 9.2, 10.44]], "Ge": [[0.95, 10.37, 9.46], [10.63, 7.5, 12.35], [12.13, 4.83, 9.63], [7.81, 13.67, 10.49], [5.25, 9.55, 6.62], [7.23, 11.65, 9.18], [9.64, 5.15, 1.81], [10.72, 3.09, 0.98], [8.71, 3.66, 12.46], [3.34, 0.96, 5.26], [7.59, 8.88, 7.17], [10.12, 8.68, 10.02], [4.15, 9.28, 4.37], [0.52, 11.97, 4.54], [14.37, 9.6, 3.87], [2.76, 1.29, 9.72], [12.15, 3.62, 13.42], [0.03, 4.78, 2.59], [9.9, 10.11, 4.52], [3.85, 11.81, 11.15], [0.01, 8.38, 1.59], [14.31, 0.67, 2.51], [3.88, 8.2, 8.18], [1.73, 7.97, 4.79], [10.22, 8.13, 0.57], [6.85, 3.14, 1.95], [13.49, 0.74, 7.23], [1.66, 5.6, 10.32], [4.91, 8.56, 14.17], [6.63, 9.54, 10.45], [11.87, 12.74, 11.32], [5.41, 2.35, 13.13], [9.81, 0.7, 0.13], [10.26, 3.32, 8.66], [7.39, 8.16, 2.98], [8.88, 1.14, 8.95]], "Sn": [[9.69, 1.68, 4.43], [6.13, 12.82, 14.23], [13.62, 0.79, 11.31], [10.81, 6.03, 5.79], [1.93, 2.87, 1.7], [0.98, 8.56, 11.78], [5.71, 0.94, 3.08], [12.54, 11.54, 1.99], [1.13, 12.66, 14.19], [1.96, 4.2, 6.52], [2.57, 5.19, 14.26], [6.18, 4.54, 5.72], [6.82, 12.85, 5.0], [5.96, 5.96, 10.81], [12.52, 11.86, 7.18]], "Te": [[0.72, 1.81, 5.27], [9.7, 10.58, 1.84], [6.13, 10.59, 2.89], [5.17, 12.06, 7.54], [1.29, 12.86, 11.12], [8.36, 14.03, 2.4], [8.65, 5.04, 7.5], [3.77, 11.03, 13.77], [7.67, 1.02, 6.57], [12.46, 2.92, 2.95], [1.19, 12.31, 7.09], [12.66, 10.39, 9.82], [3.72, 3.44, 4.01], [12.63, 13.41, 4.29], [2.11, 12.89, 2.76], [12.26, 9.21, 5.39], [4.17, 0.61, 0.66], [13.97, 10.07, 13.94], [1.32, 8.12, 7.63], [11.85, 7.16, 8.44], [3.19, 3.52, 11.22], [0.19, 2.72, 13.28], [5.25, 6.84, 3.88], [7.05, 3.24, 10.45], [5.45, 4.75, 0.21], [5.45, 14.12, 11.57], [4.23, 2.12, 7.59], [7.26, 9.49, 12.97], [14.31, 5.87, 4.99], [4.54, 5.67, 8.18], [9.3, 12.62, 12.35], [11.76, 2.84, 6.57], [12.79, 13.88, 0.3], [10.8, 2.0, 11.8], [2.46, 7.54, 1.75], [11.1, 13.95, 8.96]]}}, "density": {"method": "The volume that VASP's r²SCAN+rVV10 gave after the learned potential's quench.", "known_error": "It was about 4% under the measured density in 32 chalcogenide glasses and films.", "g_per_cm3": 5.69}, "thermal_conductivity": {"method": "Calculated by the harmonic theory of Allen and Feldman, in r²SCAN+rVV10 without spin, by our plane-wave PAW DFT code. That relaxed the cell's atoms again at its volume, to 0.003 eV/Å, and found its force constants by perturbation theory, at 300 eV and Γ. They were interpolated to 4×4×4 wavevectors. The long-ranged forces of the Born charges are left out in this cell, where the filled and empty levels at that k-point, which may be a defect's, lie within 0.5 eV, and the levels there are smeared by 0.05 eV. A mode's diffusivity sums its couplings to the others by the heat flux, and we gave that sum's delta function a Gaussian's standard deviation of 0.33 meV, which is four spacings of the lower half of the modes. The modes have Bose–Einstein statistics, and the structure is frozen at every temperature. Anharmonicity, the long free paths of sound waves, any electrons' heat and a film's interfaces are left out.", "known_error": "It usually reads low, and it failed its check on changes. For about 35 chalcogenide glasses and films at room temperature, it gave a median of about 0.75 of the measured value, and 0.6 to 1.15 for eight in ten. Most bulk selenides read about 0.7, as did Ge₂Sb₂Te₅, the best-measured film, while one laboratory's films and two Te-rich glasses mostly read high. It followed the changes among bulk Ge–Ga–Se glasses, but among like tellurides it did worse than assuming none. Other temperatures are unchecked, and many such glasses soften or crystallise below 600 K.", "at_300_k_w_per_m_k": 0.199, "along_x_y_and_z_at_300_k_w_per_m_k": [0.204, 0.193, 0.199], "by_temperature_w_per_m_k": {"100 K": 0.183, "150 K": 0.192, "200 K": 0.196, "250 K": 0.198, "300 K": 0.199, "400 K": 0.2, "500 K": 0.2, "600 K": 0.201}}, "run_times": ["r²SCAN+rVV10 relaxation, perturbation theory and Allen–Feldman sums in our DFT code (103 atoms): 1,120 s on 16 vCPUs (AMD EPYC)."]}